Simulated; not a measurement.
{"material": "amorphous Ga₁₇Se₈₃", "nominal_atomic_percent": {"Ga": 17.0, "Se": 83.0}, "how_its_cells_were_made": "A learned potential (a NEP) cooled 6 melts of about 100 atoms (starting temperature 1200 K) at 0.7 K/ps, under 0.3 GPa, and another, PET-MAD, annealed them. VASP, in r²SCAN+rVV10 without spin, then relaxed each glass's atoms and volume at 0 K. The melts were cooled under a load, which was chosen to bring six trial glasses near their measured densities. So fast a quench leaves more disorder than a real glass has, and the composition may really crystallise or unmix.", "cell": "Number 5 of 6. One cell's values scatter about the glass's.", "atoms_in_the_cell": {"Ga": 18, "Se": 85}, "structure": {"method": "A learned potential's quench, last relaxed in r²SCAN+rVV10 by our DFT code.", "cubic_cell_side_angstrom": 14.43, "positions_angstrom": {"Ga": [[14.19, 13.16, 5.99], [10.57, 10.23, 12.04], [6.99, 0.43, 6.72], [4.34, 8.21, 9.96], [12.99, 11.4, 3.7], [1.56, 10.5, 3.47], [10.92, 9.7, 8.34], [4.93, 12.01, 8.95], [4.84, 10.69, 2.05], [10.2, 12.75, 9.75], [7.39, 10.07, 10.64], [4.39, 10.92, 5.63], [5.68, 8.0, 4.52], [3.2, 14.38, 6.52], [4.82, 2.7, 6.43], [8.51, 2.79, 5.55], [7.82, 5.83, 3.49], [5.12, 4.31, 3.41]], "Se": [[7.3, 1.86, 11.73], [8.79, 11.5, 13.15], [9.71, 1.4, 11.48], [5.68, 12.09, 0.33], [3.44, 9.07, 0.91], [12.23, 13.42, 4.61], [4.41, 0.56, 13.46], [0.42, 4.99, 6.57], [0.53, 10.77, 12.72], [0.82, 0.42, 14.16], [4.36, 3.14, 1.49], [12.12, 0.65, 2.02], [10.33, 11.84, 7.56], [12.91, 5.97, 3.48], [7.47, 3.44, 3.42], [3.47, 11.96, 3.59], [3.86, 8.61, 5.87], [6.75, 9.94, 3.46], [13.24, 1.39, 11.57], [9.37, 12.73, 3.03], [2.57, 5.13, 9.96], [8.01, 12.41, 11.05], [0.14, 10.64, 5.43], [9.96, 5.88, 8.84], [13.81, 10.19, 0.19], [6.55, 9.36, 12.8], [3.96, 0.24, 11.21], [9.09, 0.48, 5.62], [7.58, 6.9, 5.72], [13.36, 2.97, 9.9], [11.37, 9.83, 2.92], [3.66, 1.57, 8.24], [0.9, 6.91, 7.82], [2.05, 3.57, 13.18], [11.94, 11.98, 11.19], [2.12, 8.93, 12.42], [0.21, 11.79, 1.84], [13.03, 9.5, 9.5], [4.88, 7.75, 12.27], [4.05, 12.29, 11.13], [9.59, 4.99, 0.57], [3.96, 4.61, 5.41], [2.2, 9.37, 10.12], [2.07, 5.61, 0.03], [0.85, 14.33, 9.35], [2.09, 8.32, 2.67], [10.52, 11.38, 1.39], [0.65, 5.59, 4.31], [5.63, 6.57, 2.56], [11.29, 8.55, 13.61], [3.12, 12.07, 7.35], [13.44, 13.38, 8.26], [8.38, 14.33, 1.68], [8.63, 4.86, 10.52], [7.07, 2.67, 13.9], [1.29, 0.33, 5.21], [1.01, 2.2, 8.79], [6.11, 13.84, 1.87], [10.3, 3.84, 11.74], [0.82, 2.04, 1.64], [7.45, 4.99, 13.9], [2.85, 1.69, 2.61], [13.3, 7.19, 9.04], [14.04, 6.62, 12.01], [6.74, 11.36, 5.47], [11.0, 4.08, 7.76], [11.11, 8.01, 6.59], [2.73, 13.64, 0.05], [12.41, 4.11, 2.2], [12.85, 2.79, 13.48], [4.36, 6.1, 8.82], [11.13, 1.54, 0.06], [9.47, 8.9, 10.26], [10.3, 4.37, 5.54], [9.53, 6.75, 2.13], [9.33, 8.53, 5.18], [7.01, 2.82, 7.51], [9.93, 0.75, 9.26], [5.13, 0.61, 5.11], [11.72, 6.76, 12.13], [6.95, 12.93, 8.09], [3.76, 3.88, 11.66], [5.88, 9.67, 8.81], [14.27, 6.23, 14.39], [11.48, 2.35, 3.58]]}}, "density": {"method": "The volume that VASP's r²SCAN+rVV10 gave after the learned potential's quench.", "known_error": "It was about 4% under the measured density in 32 chalcogenide glasses and films.", "g_per_cm3": 4.4}, "thermal_conductivity": {"method": "Calculated by the harmonic theory of Allen and Feldman, in r²SCAN+rVV10 without spin, by our plane-wave PAW DFT code. That relaxed the cell's atoms again at its volume, to 0.003 eV/Å, and found its force constants by perturbation theory, at 420 eV and Γ. They were interpolated to 4×4×4 wavevectors. The long-ranged forces of the Born charges are left out in this cell, where the filled and empty levels at that k-point, which may be a defect's, lie within 0.5 eV, and the levels there are smeared by 0.05 eV. A mode's diffusivity sums its couplings to the others by the heat flux, and we gave that sum's delta function a Gaussian's standard deviation of 0.35 meV, which is four spacings of the lower half of the modes. The modes have Bose–Einstein statistics, and the structure is frozen at every temperature. Anharmonicity, the long free paths of sound waves, any electrons' heat and a film's interfaces are left out.", "known_error": "It usually reads low, and it failed its check on changes. For about 35 chalcogenide glasses and films at room temperature, it gave a median of about 0.75 of the measured value, and 0.6 to 1.15 for eight in ten. Most bulk selenides read about 0.7, as did Ge₂Sb₂Te₅, the best-measured film, while one laboratory's films and two Te-rich glasses mostly read high. It followed the changes among bulk Ge–Ga–Se glasses, but among like tellurides it did worse than assuming none. Other temperatures are unchecked, and many such glasses soften or crystallise below 600 K.", "at_300_k_w_per_m_k": 0.143, "along_x_y_and_z_at_300_k_w_per_m_k": [0.151, 0.125, 0.152], "by_temperature_w_per_m_k": {"100 K": 0.13, "150 K": 0.137, "200 K": 0.14, "250 K": 0.142, "300 K": 0.143, "400 K": 0.144, "500 K": 0.144, "600 K": 0.144}}, "run_times": ["r²SCAN+rVV10 relaxation, perturbation theory and Allen–Feldman sums in our DFT code (103 atoms): 4,269 s on 16 vCPUs (AMD EPYC)."]}